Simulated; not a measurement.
{"film": "amorphous In–Ga–Zn oxide (In:Ga:Zn = 5:1:3)", "defect": "one added F", "series": "Added F atoms in amorphous In–Ga–Zn oxide (In:Ga:Zn = 5:1:3), from site to site", "method": "Plane-wave PAW DFT in our DFT code, at the one k-point (¼, ¼, ¼) and at the film's own fixed lattice. r²SCAN found the structures, with the middle of a smooth cutoff at 330 eV in the searches and then at 540 eV. HSE06, DD-PBE0 and HISS are single points at those structures, at 510 eV. DD-PBE0 has 1/ε∞ = 0.255 of exact exchange, by the film's calculated ε∞, and HISS is a double range-separated hybrid. An even number of electrons was relaxed without spin, and then tested for a lower magnetic state in r²SCAN, but not in the hybrids. \"HSE06, relaxed\" is no single point, but has each structure converged again in HSE06. At each charge DFT relaxed starting structures about the site. Where a first round of those gave a form of the wanted sort, with an even number of electrons, a learned potential proposed more. The lowest form of that sort was taken, which needn't be the lowest in the cell. Where hops were searched, it then settled, step by step, into any lower minimum that it reaches with its charge kept, either over less than 0.2 eV or, if that minimum is no hop away, by a way no higher than its lowest hop. The film wasn't annealed about it. Only the ion F⁻ was searched, between the film's atoms or in the place of an O that it pushes out. The first starts lay within about 3.5 Å of the chosen O, and were followed wherever they relaxed to. A formation energy has the Fermi level at the same method's conduction edge, counts F from ½F₂ at rest, and has Kumagai and Oba's correction for a charge's images. The edges are from a 2×2×2 mesh through Γ. Electrons that spread over more than a quarter of the atoms are the band's, and give no value. Atoms' charges and spins, lengths and harmonic wavenumbers are r²SCAN's, the last with all but the defect's own atoms held. A free energy adds the ideal gases, those atoms' modes and an O₂'s spin states, less the chosen O's three modes for each O of the film that those atoms include or replace, and no other change in the film's vibrations or edges. To see whether the glass itself had relaxed, each of r²SCAN's forms was undone and relaxed, which can miss a gain. A form one hop away wasn't, and may include one. It's the end of a hop that was recorded, and others may end lower. In, Ga and Zn count as bonded to O, F or N within 2.65, 2.35 and 2.5 Å, and to Cl within 0.35 more. Two anions are bonded within 2.1 Å, or 2.3 with Cl. A metal's count of O leaves out an added O₂. Its bond to O is broken or made if it passes that length by 0.15 Å on both sides. Coordinates are in Å from the middle of the defect's anions, or from the O that has most of a lone hole, as are a form's distances to the chosen site and to other forms. The film's change leaves out any atom that is added or taken out, with its bonds.", "film's_making": "The film is modelled by 6 cubic, periodic and stoichiometric cells of 168 atoms, with no surface and no hydrogen of their own. A learned potential cooled each from a melt, at 10 K/ps from 1,900 to 700 K, at no pressure. 2 more of this film's cells were dropped for beginning to crystallise. r²SCAN relaxed the cells to zero pressure, though a cube keeps a shear stress of about 1 GPa, and aged them: it put a vacancy (neutral, and +2) or a proton at each O, or a hydride beside each metal atom, relaxed, undid that and relaxed again, and kept any form that was over 0.04 eV lower with no O–O or metal–metal bond. A wider search can still find lower ones. A sputtered or ALD film isn't made so, and its structure may differ.", "known_errors": "At 30 sites of ten such defects in three compositions, r²SCAN's search was repeated with up to twice the starts and other random shakes. Of their 55 forms, 51 kept their energy within 0.05 eV. The other four differed by 0.3 to 0.5 eV (20 to 35% of r²SCAN's mean gap), two each way, so a search can miss a lower form. In cells four times as large, relaxed again in r²SCAN at the lower cutoff and with no new search, 55 formation energies moved by 0.13 eV, and 39 levels by 0.12 (root mean squares; both about 9% of that gap). Those of charged added O, of two holes and of two trapped electrons moved by up to 0.5. At the same structures, 16 r²SCAN levels differed in VASP by 0.04 eV, and 47 formation energies by 0.08 (root mean squares; 3 and 6% of that gap).", "lab_check": "No energy or level of this defect in an amorphous film was compared with a measurement, so those and their trends with composition are unchecked. In crystals, the enthalpies of making ZnF₂ and GaF₃ from their metals' oxides and F₂, with O₂ given off, were compared with measured ones, at 298 K and with r²SCAN's harmonic modes. HSE06's were 2.5% off (0.05 eV for each F; a root mean square), within our bar of 0.2 eV, r²SCAN's and DD-PBE0's 3%, and HISS's 6%. HSE06's gap of amorphous InGaZnO₄ is 21% under measured ones, and DD-PBE0's and HISS's are 8 to 9% over.", "cell": {"atoms": "In40 Ga8 Zn24 O96", "side_Å": 12.89, "film's_density_g/cm³": 6.31}, "site": "cell 1, site 108, an O that was chosen at random, apart from its cell's others", "cell's_gap_eV": {"r²SCAN": 1.08, "HSE06": 2.11, "DD-PBE0": 2.85, "HISS": 3.04, "HSE06, relaxed": 2.16}, "calculated_static_permittivity_in_the_correction": 14.3, "charges": [{"charge": "−1", "starting_structures": "54", "it_is": "a fluoride ion", "its_anions": [{"atom": "F", "its_metals_(and_how_many_O_each_has)": "Ga at 2.10 Å (4 O), In at 2.33 Å (5 O), Zn at 2.35 Å (5 O), In at 2.48 Å (5 O)", "Bader_charge_e": -0.82}], "from_the_chosen_site_Å": 8.19, "film's_change": {"furthest_move": "O by 1.82 Å", "move_over_0.5_Å": "4 O, 2 In, 1 Ga and 2 Zn", "bonds_broken": "4 In–O and 1 Zn–O", "bonds_made": "3 In–O and 3 Zn–O"}, "atoms_within_3.5_Å_xyz": "F 0.00 0.00 0.00; Ga -0.57 1.26 -1.57; In 2.02 -0.81 0.84; Zn 0.14 -1.37 -1.90; In -1.78 -1.39 1.01; O -0.94 2.38 -0.06; O 1.05 0.59 -2.31; O 0.36 -1.93 1.72; O -1.54 -0.15 -2.33; O -1.30 0.14 2.49; Zn -0.71 1.91 1.94; O -1.08 -2.52 -0.73; O 1.91 -1.99 -0.90; Zn 2.50 1.46 -1.46; O 3.09 0.98 0.32; In 0.71 -3.42 0.23", "its_own_atoms'_wavenumbers_cm⁻¹": [351, 268, 182], "formation_energy_eV": {"r²SCAN": -3.33, "HSE06": -3.19, "DD-PBE0": -3.53, "HISS": -3.69, "HSE06, relaxed": -3.2}, "of_which_the_images'_correction_in_r²SCAN_eV": 0.06, "to_add_for_a_free_energy_eV": {"against": "1 bar of F₂"}}], "notes": ["At charge −1, this is the form into which it settled while its hops were searched, 0.08 eV under the first search's lowest in r²SCAN."], "note_on_the_runs": "A run of rough relaxations has up to four, with the time of all and the steps of the longest.", "run_times": ["rough r²SCAN relaxations of a search, in our DFT code, 18 runs (168 to 169 atoms): 76 to 1,854 s each on 4 vCPUs (AMD EPYC, Intel Xeon).", "relaxations with a learned potential, and not DFT (169 atoms): 7 s on one shared H100.", "r²SCAN relaxation and single point, in our DFT code, 4 runs (168 to 169 atoms): 162 to 529 s each on 8 vCPUs (AMD EPYC, Intel Xeon).", "single points in HSE06, DD-PBE0, HISS, with the search for lower states, in our DFT code, 2 runs (169 atoms): 39 to 43 s each on one H100.", "HSE06 relaxation and single point, in our DFT code, 2 runs (169 atoms): 21 to 26 s each on one H100.", "r²SCAN force constants by finite differences, in our DFT code, 3 runs (168 to 169 atoms): 221 to 248 s each on 8 vCPUs (AMD EPYC, Intel Xeon).", "the molecule F₂ in each method, with its modes, in our DFT code (2 atoms): 210 s on 8 vCPUs (AMD EPYC 9755).", "rough r²SCAN relaxations of a search, in our DFT code (168 atoms): 58 s on 8 vCPUs (AMD EPYC).", "r²SCAN relaxation and single point, in our DFT code (168 atoms): 18 s on one H200.", "single points in HSE06, DD-PBE0, HISS, with the search for lower states, in our DFT code (168 atoms): 40 s on one H200.", "HSE06 relaxation and single point, in our DFT code (168 atoms): 23 s on one H200.", "single points in r²SCAN, HSE06, DD-PBE0, HISS, with the search for lower states, in our DFT code (168 atoms): 125 s on one H100.", "single points in HSE06, with the search for lower states, in our DFT code (168 atoms): 44 s on one H200."]}